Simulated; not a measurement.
{"formula": "Y6Zn2In", "space_group": "Immm", "property": "relaxed structure and formation energy", "method": {"name": "r²SCAN", "program": "dft", "known_error": "On alloys and other crystals with few anions or none in our tests, it missed measured formation enthalpies by 0.05 eV per atom and volumes by 1.5% on average. Its competing phases and elements may have used any of our builds. Put on one zero, their energies agreed within 0.13 meV per atom in nine of ten, but about one magnetic run in fifty ended in another state."}, "notes": ["A learned potential took the relaxation's first steps, and DFT finished it. No distortion of lower symmetry was looked for, except any that an order of spins or orbitals brings, so the crystal may be unstable against one.", "The hull is built from a list of measured and predicted phases of these elements, in the same method. Most of those were relaxed by a learned potential and then loosely by DFT, which in a few left the potential's cell as it was.", "In our tests the cohesive energies of 22 transition metals missed by 0.4 eV per atom on average, and a compound carries its elements' errors in proportion.", "The states at the Fermi level are averaged over about 0.1 eV.", "A label such as Y1 counts that element's sites, in the structure's order.", "The formation energy is relative to hcp Y (ferromagnetic in r²SCAN, unlike the real metal; the moments lower that metal by about 40 meV per Y atom), hcp Zn and tetragonal In.", "Our list of phases has no other structure of this formula, so none was compared."], "values": {"formation_energy_eV_per_atom": -0.329, "energy_above_hull_meV_per_atom": 19, "cohesive_energy_eV_per_atom": 3.67, "band_gap_eV": 0.0, "states_at_fermi_level_per_eV_per_atom": 0.76, "unenhanced_sommerfeld_coefficient_mJ_per_K2_per_mol_of_atoms": 1.8, "density_g_per_cm3": 5.2, "volume_Å3_per_atom": 27.64, "magnetic_order": "none", "dimensions_of_bonding": 3, "is_polar": false, "nearest_neighbours_Å": {"Zn–Zn": 2.5, "Y–Zn": 2.86, "Y–In": 3.16}, "neighbours": {"Y1": "3 Zn (1 at 2.86 and 2 at 3.07 Å), 1 In at 3.45 Å and 9 Y at 3.58 to 3.80 Å", "Y2": "2 Zn at 2.90 and 3.29 Å, 2 In at 3.16 and 3.39 Å and 8 Y at 3.58 to 3.67 Å", "Y3": "3 Zn (2 at 3.08 and 1 at 3.21 Å), 2 In at 3.27 and 3.76 Å and 9 Y at 3.63 to 3.78 Å", "Zn1": "1 Zn at 2.76 Å, 8 Y (2 at 2.90, 4 at 3.07 and 2 at 3.21 Å) and 1 In at 3.53 Å", "Zn2": "1 Zn at 2.50 Å and 8 Y (2 at 2.86, 4 at 3.08 and 2 at 3.29 Å)", "In1": "8 Y (4 at 3.16 and 4 at 3.27 Å) and 2 Zn at 3.53 Å", "In2": "12 Y (4 at 3.39, 4 at 3.45 and 4 at 3.76 Å) [icosahedron]"}, "lowest_mixture_of_other_formulas": [{"formula": "Y2Zn", "space_group": "Pnma", "share_of_atoms": 0.556, "formation_energy_eV_per_atom": -0.273, "structure_is_from": "OQMD"}, {"formula": "Y8ZnIn3", "space_group": "P6_3mc", "share_of_atoms": 0.444, "formation_energy_eV_per_atom": -0.441, "structure_is_by_analogy": true}], "energy_above_that_mixture_meV_per_atom": 19}, "structure": {"cell": {"a": 9.812, "b": 9.726, "c": 10.427}, "sites": [["Y", "8l", 0, 0.204, 0.1822], ["Y", "8m", 0.2978, 0, 0.236], ["Y", "8n", 0.3149, 0.2791, 0], ["Zn", "4e", 0.1405, 0, 0], ["Zn", "4i", 0, 0, 0.3801], ["In", "2b", 0, 0.5, 0.5], ["In", "2d", 0.5, 0, 0.5]], "relaxed_in": "r²SCAN", "before_relaxation": {"source": "a calculated one from the Alexandria database", "space_group": "Immm", "cell": {"a": 9.783, "b": 9.855, "c": 10.313}, "sites": [["Y", "8l", 0, 0.2107, 0.1832], ["Y", "8m", 0.2954, 0, 0.2394], ["Y", "8n", 0.3161, 0.2755, 0], ["Zn", "4e", 0.1373, 0, 0], ["Zn", "4i", 0, 0, 0.3767], ["In", "2b", 0, 0.5, 0.5], ["In", "2d", 0.5, 0, 0.5]]}}, "notes_on_the_results": {"notes": ["The relaxed crystal is itself among the listed phases, one from Alexandria.", "No lower state came from starting with parallel or opposed spins."]}, "run_times": {"relaxation_and_ground_state": ["The learned potential PET-MAD, first guess at the structure, which DFT may not use (18 atoms): 15 s on 4 vCPUs (Intel Xeon).", "r²SCAN single point, 12 runs (18 atoms): from 11 s (4×4×4 k-mesh, light settings) to 4.8 min (4×4×4 k-mesh, spin-polarised, light settings) on 4 vCPUs, summing to 15 min.", "r²SCAN relaxation (18 atoms, 96 k-points, 7 steps): 4 s on one H100 GPU.", "r²SCAN single point with band energies (18 atoms, 96 k-points, bands at 107 k-points): 3 s on one H100 GPU.", "Together these used 62 vCPU-minutes and 7 s of an H100."]}}